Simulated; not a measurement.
{"material": "amorphous SiO₂/largely crystalline HfO₂ with an oxide layer of 75% Ba and 25% Sc", "family": "dipole layers between amorphous silica and largely crystalline hafnia", "design": {"dopant": "Ba", "codopant": "Sc", "share": 25}, "added_cations_1e14_per_cm2": {"Ba": 5.44, "Sc": 1.81}, "method": "Learned potentials made this structure. NEP89 quenched the two films, and PET-MAD relaxed them, and then, with every mass set to 25 u, melted the middle of the stack at 5000 K, held it at 3200 K for 4.5 ps, cooled it to 1400 K in 9 ps and then to 100 K, and relaxed it. r²SCAN at 500 eV (PAW, Γ point, dipole correction) then relaxed it for up to 12 steps, towards 0.12 eV/Å. Atoms tagged 0 stayed where the potentials put them, and those tagged 2 moved as one body. The undoped stacks' and crystalline oxides' values were calculated beforehand in the DFT code, with the same PAW files. A threshold shift is the vacuum step of a blank, which is the same stack with a layer of HfO₂, less this stack's.", "check_against_measurements": "This method missed its check: for six elements, differences between mean shifts were 0.32 V off, where 0.25 was allowed and predicting no change gives 0.44. That supports a large change's direction, and not its size. The other quantities are unchecked. No measured shift was compared for Ba. Measured with Sc alone, in other stacks: −0.05 V for a whole film of its oxide, with fixed charge taken out (Adachi et al., ECS Transactions 11(4), 157, 2007).", "limits": "There is no silicon channel, gate metal or fixed charge, and the layer was put at the interface by hand. The potentials have no explicit long-range electrostatics. PET-MAD's energies favour large dipoles more than r²SCAN's do, so it probably exaggerates differences between layers. The slab's free faces can set its gap. The melt's height is fixed by an assumed volume for each oxide, which the added thickness mostly repeats.", "note": "This is one small glass. Its step scatters from glass to glass by 0.6 to 1.2 V, depending on the layer, so only the mean of many is a prediction. A state's shares are as the DFT code divides it among the atoms, and another division would give other shares.", "zero_of_the_shifts": "The blank only adds HfO₂ to HfO₂, which should shift nothing, yet its vacuum step lies 0.26 ± 0.05 V from that of the stack with no layer, for an unknown cause. So the zero of these shifts is unsure by about that much, and those from the blank were mostly more negative than the measured ones.", "threshold_shift_of_all_cells_V": {"mean": -1.13, "standard_error": 0.088, "cells": 126, "mean_from_the_stack_with_no_layer": -0.873}, "r2SCAN": {"vacuum_step_hafnia_less_silica_eV": 1.593, "slab_gap_eV": 1.872, "highest_filled_state_shares": {"O": 0.94, "Si": 0.0, "Hf": 0.02, "Ba": 0.03, "Sc": 0.01}, "lowest_empty_state_shares": {"O": 0.59, "Si": 0.41, "Hf": 0.0, "Ba": 0.0, "Sc": 0.0}, "threshold_shift_V": -3.233, "largest_force_left_eV_per_angstrom": 0.387, "dopants": {"Ba": {"effective_coordination_number": 4.87, "oxygen_bond_angstrom": 2.663, "share_of_its_oxygens_on_Si": 0.45, "share_of_its_oxygens_on_Hf": 0.55}, "Sc": {"effective_coordination_number": 4.51, "oxygen_bond_angstrom": 2.058, "share_of_its_oxygens_on_Si": 0.14, "share_of_its_oxygens_on_Hf": 0.57}}, "Si_O_Si_bridges": 43, "oxygens_on_one_Si": 9, "O_O_bonds": 0}, "HSE06_on_that_structure": {"vacuum_step_hafnia_less_silica_eV": 1.535, "slab_gap_eV": 2.829}, "structure_from_the_learned_potentials": {"cell_angstrom": [10.5, 10.5, 29.0], "elements": "O O Si O Si O Si O O O O Si O Si O O Si O O O O O O Si O O O O Si O O O Si Si Si O O Si O O Si O Si O O Si Si O O Si O Si Si O Si Si O O O O O O O O O O O Si O O Si Si O O Hf Hf O O O Hf Hf O O O O Hf Hf O Hf O Hf Hf O O O O O O O Hf Hf O O O O O O O O O Hf Hf O O O Hf Hf O O Hf O Hf O O O O Hf O Hf Hf O Hf Hf O O O O O Hf O Hf O O O Ba Ba Ba Ba O O O Ba O O O O O Sc Ba O Sc", "tags": "00001100111011010101000000110000100001011011001110101111010001100100101011122122111212212221211121221111211112211212122221222111222112221212122111111111111111111", "positions_angstrom": [[2.664, 7.051, 7.258], [5.564, 3.476, 7.73], [6.219, 0.589, 6.76], [2.446, 10.055, 8.67], [1.867, 4.724, 16.509], [8.93, 0.509, 10.132], [6.163, 3.412, 6.229], [1.375, 8.033, 5.226], [5.226, 0.084, 12.632], [6.708, 6.571, 9.761], [7.806, 9.801, 12.125], [8.824, 4.387, 7.047], [0.93, 5.944, 15.933], [5.168, 4.217, 11.586], [7.292, 1.156, 7.872], [0.888, 5.511, 10.467], [5.41, 6.345, 5.736], [4.071, 7.244, 9.531], [6.736, 7.254, 5.427], [10.38, 7.28, 12.176], [0.376, 8.959, 7.477], [8.032, 5.595, 7.727], [9.531, 3.603, 8.288], [0.558, 3.048, 8.31], [3.46, 4.846, 8.308], [6.916, 9.828, 6.025], [4.306, 3.735, 12.8], [4.674, 3.549, 10.164], [0.179, 8.973, 5.879], [4.008, 6.889, 5.042], [3.392, 2.081, 8.33], [5.607, 4.732, 5.412], [0.512, 4.024, 11.092], [7.649, 8.38, 6.217], [3.836, 6.4, 8.185], [9.908, 4.815, 5.907], [5.872, 1.86, 5.763], [9.012, 0.406, 11.83], [5.21, 6.528, 7.334], [1.178, 8.009, 9.892], [8.022, 3.162, 11.364], [7.77, 8.082, 7.828], [5.374, 7.066, 10.523], [9.286, 6.967, 9.704], [9.162, 8.438, 5.58], [3.307, 0.58, 7.708], [7.977, 6.802, 8.785], [10.397, 0.204, 12.539], [9.36, 4.068, 11.236], [0.934, 4.253, 5.801], [1.266, 3.703, 12.434], [4.21, 3.451, 8.594], [7.525, 1.076, 9.482], [6.315, 0.212, 10.161], [1.453, 8.829, 8.612], [6.248, 9.93, 11.613], [0.987, 2.714, 5.18], [4.964, 5.886, 11.552], [1.383, 4.032, 7.331], [1.86, 5.415, 5.168], [4.829, 0.07, 7.456], [0.985, 3.0, 9.859], [7.465, 2.625, 9.945], [2.594, 0.757, 6.253], [7.766, 3.491, 6.248], [6.799, 4.111, 11.874], [0.278, 0.039, 5.372], [2.464, 6.873, 5.638], [5.712, 8.398, 11.311], [0.528, 1.597, 7.561], [0.109, 6.925, 10.673], [1.073, 1.298, 6.031], [4.28, 3.368, 20.146], [1.28, 0.307, 16.532], [8.725, 5.238, 19.915], [2.399, 8.677, 23.538], [0.929, 8.68, 22.144], [4.912, 6.892, 20.311], [8.9, 8.688, 21.937], [2.401, 1.675, 23.537], [8.856, 8.672, 19.752], [10.118, 10.392, 20.299], [7.414, 6.525, 16.9], [1.254, 10.428, 23.958], [9.762, 1.748, 18.211], [2.4, 5.173, 23.535], [10.317, 3.426, 22.422], [6.494, 8.289, 14.454], [7.654, 5.179, 23.522], [3.698, 6.926, 23.907], [5.063, 6.928, 22.432], [3.546, 1.527, 19.797], [3.697, 10.426, 23.912], [7.544, 3.631, 19.951], [8.912, 10.12, 15.463], [9.602, 4.902, 18.109], [8.9, 1.678, 21.94], [4.08, 1.209, 15.154], [0.932, 5.176, 22.139], [5.061, 10.427, 22.434], [3.491, 8.511, 19.849], [2.406, 9.994, 19.071], [7.034, 1.672, 18.178], [10.046, 8.904, 18.15], [3.646, 8.681, 21.951], [2.179, 4.653, 18.172], [7.522, 6.856, 19.79], [4.942, 5.41, 18.163], [7.395, 8.8, 18.121], [6.176, 8.679, 22.138], [5.064, 3.426, 22.431], [9.264, 5.751, 16.252], [10.142, 3.545, 20.323], [6.178, 1.676, 22.145], [8.578, 4.484, 15.022], [10.319, 6.928, 22.42], [0.573, 0.056, 18.437], [8.951, 6.931, 23.89], [6.508, 10.425, 23.956], [7.653, 8.679, 23.523], [8.904, 5.18, 21.937], [6.107, 10.433, 18.445], [1.253, 3.428, 23.958], [8.949, 10.43, 23.9], [3.65, 1.674, 21.951], [4.796, 10.424, 20.293], [0.512, 3.357, 18.52], [4.356, 1.184, 18.003], [7.655, 1.676, 23.527], [10.315, 10.43, 22.424], [3.698, 3.423, 23.907], [3.637, 5.316, 19.665], [8.336, 1.804, 19.74], [6.178, 5.179, 22.137], [6.508, 3.431, 23.953], [1.256, 6.925, 23.953], [9.963, 6.955, 20.358], [8.948, 3.429, 23.893], [7.712, 8.729, 16.012], [3.65, 5.174, 21.951], [6.123, 7.016, 18.404], [0.932, 1.679, 22.142], [6.51, 6.929, 23.951], [9.141, 7.413, 15.143], [2.632, 5.703, 13.549], [9.542, 1.998, 15.227], [5.361, 3.21, 16.63], [2.941, 1.61, 13.003], [2.422, 6.914, 19.67], [7.537, 10.426, 19.997], [3.338, 9.135, 15.101], [7.891, 6.598, 13.12], [3.198, 4.559, 15.644], [6.086, 10.11, 16.356], [8.344, 1.884, 12.319], [1.716, 1.933, 19.203], [4.776, 8.58, 18.281], [5.133, 9.79, 14.602], [0.57, 8.962, 14.678], [0.841, 3.427, 16.462], [3.248, 0.092, 16.533]]}, "structure_after_r2SCAN": {"cell_angstrom": [10.5, 10.5, 29.0], "elements": "O O Si O Si O Si O O O O Si O Si O O Si O O O O O O Si O O O O Si O O O Si Si Si O O Si O O Si O Si O O Si Si O O Si O Si Si O Si Si O O O O O O O O O O O Si O O Si Si O O Hf Hf O O O Hf Hf O O O O Hf Hf O Hf O Hf Hf O O O O O O O Hf Hf O O O O O O O O O Hf Hf O O O Hf Hf O O Hf O Hf O O O O Hf O Hf Hf O Hf Hf O O O O O Hf O Hf O O O Ba Ba Ba Ba O O O Ba O O O O O Sc Ba O Sc", "tags": "00001100111011010101000000110000100001011011001110101111010001100100101011122122111212212221211121221111211112211212122221222111222112221212122111111111111111111", "positions_angstrom": [[2.664, 7.051, 7.258], [5.564, 3.476, 7.73], [6.219, 0.589, 6.76], [2.446, 10.055, 8.67], [1.301, 4.07, 16.221], [8.917, 0.465, 10.031], [6.163, 3.412, 6.229], [1.375, 8.033, 5.226], [5.218, 0.005, 12.635], [6.641, 6.502, 9.717], [7.816, 9.756, 12.048], [8.824, 4.387, 7.047], [0.538, 5.446, 15.798], [5.081, 4.14, 11.626], [7.292, 1.156, 7.872], [0.738, 5.554, 10.208], [5.41, 6.345, 5.736], [4.043, 7.228, 9.533], [6.736, 7.254, 5.427], [10.343, 7.183, 12.165], [0.376, 8.959, 7.477], [8.032, 5.595, 7.727], [9.531, 3.603, 8.288], [0.558, 3.048, 8.31], [3.46, 4.846, 8.308], [6.916, 9.828, 6.025], [4.232, 3.674, 12.845], [4.639, 3.522, 10.16], [0.179, 8.973, 5.879], [4.008, 6.889, 5.042], [3.392, 2.081, 8.33], [5.607, 4.732, 5.412], [0.458, 4.136, 11.023], [7.649, 8.38, 6.217], [3.836, 6.4, 8.185], [9.908, 4.815, 5.907], [5.872, 1.86, 5.763], [9.005, 0.362, 11.721], [5.21, 6.528, 7.334], [1.08, 8.106, 9.961], [7.995, 3.136, 11.344], [7.77, 8.082, 7.828], [5.338, 7.014, 10.533], [9.183, 7.071, 9.724], [9.162, 8.438, 5.58], [3.307, 0.58, 7.708], [7.919, 6.798, 8.79], [10.425, 0.126, 12.33], [9.3, 4.088, 11.192], [0.934, 4.253, 5.801], [1.239, 4.023, 12.365], [4.21, 3.451, 8.594], [7.497, 1.066, 9.478], [6.29, 0.214, 10.158], [1.329, 8.962, 8.715], [6.236, 9.895, 11.604], [0.987, 2.714, 5.18], [4.941, 5.825, 11.543], [1.383, 4.032, 7.331], [1.86, 5.415, 5.168], [4.829, 0.07, 7.456], [0.958, 3.021, 9.861], [7.479, 2.621, 9.899], [2.594, 0.757, 6.253], [7.766, 3.491, 6.248], [6.719, 3.993, 11.868], [0.278, 0.039, 5.372], [2.464, 6.873, 5.638], [5.703, 8.372, 11.238], [0.528, 1.597, 7.561], [0.028, 6.941, 10.645], [1.073, 1.298, 6.031], [3.673, 2.81, 19.807], [0.981, -0.432, 16.416], [8.141, 4.7, 19.66], [1.82, 8.128, 23.282], [0.349, 8.131, 21.888], [4.357, 6.369, 20.012], [8.32, 8.139, 21.681], [1.822, 1.126, 23.281], [8.282, 8.127, 19.521], [9.55, 9.827, 20.042], [6.943, 6.115, 16.632], [0.674, 9.88, 23.702], [9.223, 1.195, 17.96], [1.821, 4.624, 23.279], [9.738, 2.878, 22.166], [6.258, 7.983, 14.214], [7.074, 4.63, 23.266], [3.119, 6.377, 23.652], [4.484, 6.379, 22.176], [2.925, 0.94, 19.593], [3.118, 9.878, 23.657], [6.958, 3.088, 19.709], [8.465, 9.833, 15.208], [9.01, 4.332, 17.828], [8.321, 1.129, 21.684], [3.563, 0.501, 15.07], [0.352, 4.627, 21.883], [4.482, 9.878, 22.178], [2.931, 7.944, 19.613], [1.801, 9.456, 19.003], [6.538, 1.162, 17.896], [9.38, 8.422, 17.839], [3.066, 8.132, 21.696], [1.673, 3.997, 17.87], [6.925, 6.285, 19.483], [4.351, 4.956, 17.822], [6.795, 8.31, 17.951], [5.596, 8.13, 21.882], [4.485, 2.878, 22.175], [8.87, 5.419, 16.055], [9.551, 2.976, 20.048], [5.598, 1.127, 21.889], [8.266, 4.328, 14.64], [9.739, 6.379, 22.164], [0.029, -0.492, 18.207], [8.371, 6.382, 23.634], [5.928, 9.877, 23.7], [7.073, 8.13, 23.267], [8.324, 4.631, 21.681], [5.568, 9.948, 18.283], [0.674, 2.879, 23.702], [8.369, 9.882, 23.644], [3.07, 1.126, 21.695], [4.239, 9.854, 20.058], [-0.043, 2.816, 18.272], [3.795, 0.579, 17.828], [7.076, 1.128, 23.272], [9.736, 9.882, 22.169], [3.118, 2.874, 23.651], [3.099, 4.786, 19.38], [7.814, 1.295, 19.534], [5.598, 4.63, 21.881], [5.929, 2.882, 23.697], [0.676, 6.376, 23.697], [9.371, 6.418, 20.074], [8.369, 2.88, 23.637], [7.35, 8.391, 15.86], [3.07, 4.625, 21.695], [5.566, 6.546, 18.076], [0.352, 1.13, 21.887], [5.93, 6.381, 23.695], [8.853, 7.144, 15.061], [2.674, 5.849, 13.846], [8.334, 1.733, 15.509], [4.65, 2.628, 16.629], [2.388, 1.849, 13.351], [1.862, 6.345, 19.37], [6.969, 9.954, 19.799], [3.086, 8.34, 14.845], [7.782, 6.388, 12.942], [2.603, 3.808, 15.329], [5.646, 9.665, 16.161], [8.345, 1.823, 12.236], [1.129, 1.38, 18.941], [4.138, 8.126, 17.942], [4.758, 9.391, 14.368], [0.153, 8.805, 14.388], [0.204, 2.846, 16.174], [2.905, -0.797, 16.444]]}, "run_times": ["melt and quench of 2 cells with the learned potential PET-MAD, 64 runs (161 atoms): 2,143 to 4,355 s each on 4 vCPUs (AMD EPYC, Intel Xeon).", "r²SCAN relaxation, 127 runs (161 atoms): 105 to 1,159 s each on 16 vCPUs (AMD EPYC, Intel Xeon).", "HSE06 single point, 4 runs (161 atoms): 403 to 1,160 s each on 16 vCPUs (AMD EPYC, Intel Xeon)."]}